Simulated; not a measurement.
{"formula": "Ca2Ir2Sn3", "space_group": "C2/m", "property": "relaxed structure and formation energy", "method": {"name": "r²SCAN", "program": "our DFT code", "known_error": "On alloys and other crystals with few anions or none in our tests, it missed measured formation enthalpies by 0.05 eV per atom and volumes by 1.5% on average. Its competing phases and elements may have used any of our builds. Put on one zero, their energies agreed within 0.13 meV per atom in nine of ten, but about one magnetic run in fifty ended in another state."}, "notes": ["A learned potential took the relaxation's first steps, and DFT finished it. No distortion of lower symmetry was looked for, except any that an order of spins or orbitals brings, so the crystal may be unstable against one.", "The values with spin–orbit coupling rest on a further run, with no atom moved. All the others leave it out. In our tests on six compounds, our DFT code and VASP differed by 0.01 eV per atom on average in the coupling's effect on the formation energy.", "The hull is built from a list of measured and predicted phases of these elements, in the same method. Most of those were relaxed by a learned potential and then loosely by DFT, which in a few left the potential's cell as it was.", "In our tests the cohesive energies of 22 transition metals missed by 0.4 eV per atom on average, and a compound carries its elements' errors in proportion.", "The states at the Fermi level are averaged over about 0.1 eV.", "A label such as Sn1 counts that element's sites, in the structure's order.", "The formation energy is relative to fcc Ca, fcc Ir and grey Sn.", "Our list of phases has no other structure of this formula, so none was compared.", "r²SCAN puts grey tin, the reference for Sn, about 0.1 eV per atom too far below white tin, the metal (against the real difference in Mehl et al., arXiv:2010.07168). So a metal's formation energy can be about 0.1 eV too high for each Sn atom, as our fit to measured intermetallics also finds, with a wide scatter. That changes its energy above the hull only where elemental Sn is a competing phase."], "values": {"formation_energy_eV_per_atom": -0.576, "energy_above_hull_meV_per_atom": 58, "cohesive_energy_eV_per_atom": 4.6, "band_gap_eV": 0.0, "states_at_fermi_level_per_eV_per_atom": 0.36, "unenhanced_sommerfeld_coefficient_mJ_per_K2_per_mol_of_atoms": 0.85, "density_g_per_cm3": 8.69, "volume_Å3_per_atom": 22.4, "magnetic_order": "none", "formation_energy_with_spin_orbit_eV_per_atom": -0.562, "band_gap_with_spin_orbit_eV": 0.0, "states_at_fermi_level_with_spin_orbit_per_eV_per_atom": 0.36, "dimensions_of_bonding": 3, "is_polar": false, "nearest_neighbours_Å": {"Ir–Sn": 2.69, "Ca–Ir": 3.0}, "neighbours": {"Ca": "4 Ir (1 at 3.00, 2 at 3.21 and 1 at 3.28 Å), 8 Sn at 3.26 to 3.53 Å and 2 Ca at 3.65 Å", "Ir": "5 Sn (2 at 2.69, 1 at 2.71 and 2 at 2.80 Å), 4 Ca (1 at 3.00, 2 at 3.21 and 1 at 3.28 Å) and 1 Ir at 3.19 Å", "Sn1": "4 Ir at 2.69 Å, 2 Sn at 3.06 Å and 6 Ca (2 at 3.38 and 4 at 3.46 Å) [distorted icosahedron]", "Sn2": "3 Ir (1 at 2.71 and 2 at 2.80 Å), 4 Sn (1 at 3.06, 2 at 3.17 and 1 at 3.21 Å) and 5 Ca (2 at 3.26, 1 at 3.51 and 2 at 3.53 Å)"}, "lowest_mixture_of_other_formulas": [{"formula": "CaIrSn2", "space_group": "Cmcm", "share_of_atoms": 0.762, "formation_energy_eV_per_atom": -0.629, "structure_is_from": "the Materials Project"}, {"formula": "Ca2Ir2Sn", "space_group": "C2/c", "share_of_atoms": 0.238, "formation_energy_eV_per_atom": -0.651, "structure_is_by_analogy": true}], "energy_above_that_mixture_meV_per_atom": 58}, "structure": {"cell": {"a": 10.737, "b": 4.322, "c": 7.488, "beta": 115.5}, "sites": [["Ca", "4i", 0.3487, 0, 0.2105], ["Ir", "4i", 0.3714, 0, 0.7874], ["Sn", "2a", 0, 0, 0], ["Sn", "4i", 0.1323, 0, 0.4531]], "relaxed_in": "r²SCAN", "before_relaxation": {"source": "a calculated one from the Alexandria database", "space_group": "C2/m", "cell": {"a": 10.753, "b": 4.366, "c": 7.523, "beta": 115.16}, "sites": [["Ca", "4i", 0.3481, 0, 0.2096], ["Ir", "4i", 0.3715, 0, 0.7878], ["Sn", "2a", 0, 0, 0], ["Sn", "4i", 0.1317, 0, 0.4533]]}}, "notes_on_the_results": {"notes": ["No lower state came from starting with parallel or opposed spins."]}, "run_times": {"relaxation_and_ground_state": ["The learned potential PET-MAD, first guess at the structure, which DFT may not use (7 atoms): 13 s on 4 vCPUs (AMD EPYC).", "Our DFT code, r²SCAN single point, 10 runs (7 atoms): from 10 s (192 k-points, light settings) to 29 s (192 k-points, spin-polarised, light settings) on 4 vCPUs (Intel Xeon), summing to 2.8 min.", "Our DFT code, r²SCAN single point, 4 runs (14 atoms, spin-polarised, light settings): from 11 s (96 k-points) to 17 s (120 k-points) on 16 vCPUs (AMD EPYC), summing to 52 s.", "Our DFT code, r²SCAN relaxation, 2 runs (7 atoms): 6 s (240 k-points, 6 steps) and 20 s (525 k-points, 5 steps) on 16 vCPUs (AMD EPYC).", "Our DFT code, r²SCAN single point with band energies (7 atoms, 288 k-points, bands at 386 k-points): 9 s on 16 vCPUs (AMD EPYC).", "Our DFT code, r²SCAN single point with density of states (7 atoms, 108 k-points, 864-point k-mesh for the density of states): 10 s on 16 vCPUs (AMD EPYC).", "Our DFT code, r²SCAN+SOC single point with density of states (7 atoms, 108 k-points, 864-point k-mesh for the density of states): 29 s on 16 vCPUs (AMD EPYC).", "Together these used 46 vCPU-minutes."]}}